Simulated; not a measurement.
{"formula": "W2MoTe6", "space_group": "P-6m2", "property": "piezoelectric response", "method": {"name": "r²SCAN+rVV10, from the Berry phases and stresses of strained cells, the Born charges and the vibrations at Γ, at 0 K, with the response to a field in r²SCAN", "program": "dft", "known_error": "In our tests of r²SCAN on three crystals like wurtzite, d₃₃ was 2 to 20% from the measured one, and a soft crystal's coefficients, or those whose electrons' and atoms' parts largely cancel, can be much further off."}, "notes": ["The coefficients are the independent ones of one domain, in Voigt's notation, with x along a and y in the plane of a and b. e is for a held strain, and d for a free crystal. Both change sign in the inverted crystal.", "The values leave out spin–orbit coupling.", "The remaining notes are on the crystal's structure and ground state.", "Without spin–orbit coupling, a narrow gap in r²SCAN+rVV10 of a compound of Sb, Te, Hg or Tl can be too wide as well as too narrow.", "With spin–orbit coupling a gap in r²SCAN+rVV10 is usually too narrow, so it needn't be nearer the real one than the gap without."], "caution": "Some of these results are doubtful; see the notes after them.", "values": {"largest_longitudinal_e_C_per_m2": null, "largest_longitudinal_d_pC_per_N": null, "largest_shear_d_pC_per_N": null, "size_of_hydrostatic_d_pC_per_N": null, "largest_longitudinal_g_mV_m_per_N": null, "largest_thickness_coupling_k2_percent": null, "largest_shear_thickness_coupling_k2_percent": null, "largest_clamped_film_e31f_C_per_m2": null, "largest_harvesting_figure_GPa": null, "e_C_per_m2": null, "d_pC_per_N": null}, "structure": {"cell": {"a": 3.539, "c": 22.045}, "sites": [["W", "2g", 0, 0, 0.3221], ["Mo", "1c", "1/3", "2/3", 0], ["Te", "2g", 0, 0, 0.0815], ["Te", "2h", "1/3", "2/3", 0.2404], ["Te", "2h", "1/3", "2/3", 0.4037]], "relaxed_in": "r²SCAN+rVV10", "starting_structure": "a calculated one from the Alexandria database"}, "ground_state": {"method": "r²SCAN+rVV10", "program": "dft", "energy_above_hull_meV_per_atom": 32, "magnetic_order": "none"}, "notes_on_the_results": {"notes": ["No reliable coefficients were found. With the atoms free, the lowest eigenvalue of the elastic constants, which counts a shear's constant twice, is −112.5 GPa, and still −10.4 GPa with the vibrations and strains stiffened by their likely error, so in this method the structure is mechanically unstable. The lowest eigenvalue belongs to the strain ε₄, with x along a and y in the plane of a and b. What the strained cells gave in r²SCAN+rVV10 follows. Those numbers are for a cell that is held in this shape, and don't count as results. Elastic constants, with the atoms free and no field: C₁₁ = 131, C₁₂ = 26.7, C₁₃ = 8.4, C₃₃ = 38.1 and C₄₄ = −56.2 GPa. Piezoelectric stress coefficient, with x along a and y in the plane of a and b: e₂₂ = −0.08 C/m².", "The lowest vibration at Γ, at 6 cm⁻¹, is too near zero to tell whether the crystal would distort."]}, "run_times": {"this_property": ["r²SCAN+rVV10 finite-difference Γ-point phonons with their ground state (9 atoms, 162 k-points): 3.5 min on 16 vCPUs (AMD EPYC).", "r²SCAN DFPT permittivity and Born charges with their ground state (9 atoms, 162 k-points, 1,600-point k-mesh for the field's response in a reduced basis): 5.9 min on 16 vCPUs (AMD EPYC).", "r²SCAN+rVV10 single point with Berry-phase polarisation, 3 runs (9 atoms, 338 k-points): 89 s to 2.3 min each on 4 vCPUs (AMD EPYC), summing to 5.4 min.", "r²SCAN+rVV10 single point with Berry-phase polarisation, 2 runs (9 atoms, 338 k-points): 89 s to 1.7 min each on 16 vCPUs (AMD EPYC).", "Together these used 3.7 vCPU-hours."]}}